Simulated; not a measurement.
{"formula": "LaSn2", "space_group": "Cmmm", "property": "phonon-limited electrical resistivity", "method": {"name": "Harmonic phonons and their coupling to the electrons by linear response in r²SCAN, without spin–orbit coupling, and then the Boltzmann equation, whose result our own script scales to the converged plasma energy", "program": "dft", "known_error": "In our tests it gave 0.35 to 1.6 times the measured resistivities of 37 compounds, and typically 0.85 times."}, "notes": ["The mesh of phonons stands for a supercell 14 Å wide. The electrons' smearing of 0.4 eV, with which the phonons were calculated, can hide a weak charge-density wave. For the sums over the Fermi surface, the phonons and their coupling were interpolated onto a much denser mesh.", "The resistivity that is given without an axis is the inverse of the conductivity's mean over directions, the mean free path is a mean too, and the plasma energy a root mean square.", "In our tests on 20 superconductors, λ in r²SCAN was typically 1.5 times the value inferred from experiment."], "caution": "Some of these results are doubtful; see the notes after them.", "values": {"resistivity_300K_microohm_cm": 38, "resistivity_by_axis_300K_microohm_cm": {"a": 29, "b": 56, "c": 38}, "resistivity_rise_300K_percent_per_K": 0.34, "resistivity_77K_microohm_cm": 8.2, "resistivity_of_8nm_wire_along_best_of_three_axes_300K_microohm_cm": 46, "current_weighted_mean_free_path_300K_nm": 5.4, "drude_lifetime_300K_fs": 7.4, "electronic_thermal_conductivity_by_wiedemann_franz_300K_W_per_m_K": 19, "plasma_energy_eV": 4.2, "plasma_energy_by_axis_eV": {"a": 4.8, "b": 3.4, "c": 4.2}, "root_mean_square_fermi_speed_1e6_m_per_s": 0.64, "states_of_both_spins_at_fermi_level_per_eV_per_atom": 0.48, "electron_phonon_coupling_lambda": 0.53, "transport_electron_phonon_coupling": 0.56, "phonon_energy_below_which_half_of_the_transport_coupling_lies_meV": 8.5, "phonon_energy_below_which_half_of_the_resistivity_at_77K_lies_meV": 7.9}, "structure": {"cell": {"a": 4.518, "b": 16.908, "c": 4.665}, "sites": [["La", "4i", 0, 0.3575, 0], ["Sn", "2a", 0, 0, 0], ["Sn", "2c", 0.5, 0, 0.5], ["Sn", "4j", 0, 0.1919, 0.5]], "relaxed_in": "r²SCAN", "starting_structure": "a calculated one from the Materials Project"}, "ground_state": {"method": "r²SCAN", "program": "dft", "energy_above_hull_meV_per_atom": 15, "magnetic_order": "none"}, "notes_on_the_results": {"notes": ["In μΩ cm, the resistivity is 1207 times the transport coupling, λ_tr, over the square of the plasma energy in eV, times 0.99 for how fully 300 K excites the phonons, and times 0.98 for the rest: the current favours the states that scatter least, and the bands change within kT of the Fermi level. The rise with temperature and the value at 77 K are by Ziman's formula, which at 77 K lay 10 to 80% above the full Boltzmann equation in our tests.", "The wire is a square one along a, the best of three directions at right angles, whose walls scatter every electron diffusely. Wires in other directions may differ: in our two tests on cubic metals, they gave up to 7% more in NiAl, and about twice as much in ReO₃.", "The mean free path isn't scaled to the converged plasma energy, and its convergence with the mesh for the Fermi surface wasn't checked. With an eighth of the points on the mesh for the Fermi surface, the resistivity comes out 2% lower, and changes by up to 3% along single directions, and the wire's differs by 1%. The full mesh's density of states is within 3% of the converged one. The phonons' own mesh wasn't refined. The phonons were calculated directly at none of the wavevectors that would double the primitive cell, so an instability there could be missed."]}, "run_times": {"this_property": ["r²SCAN single point, 2 runs (6 atoms): 5 s (75 k-points) and 15 s (540 k-points) on 4 vCPUs (AMD EPYC).", "r²SCAN relaxation (6 atoms, 216 k-points, 2 steps): 16 s on 4 vCPUs (AMD EPYC).", "r²SCAN DFPT electron–phonon coupling with its ground state, Boltzmann resistivity and Eliashberg equations (6 atoms, 120 k-points, 15-point q-mesh, 3,240-point fine k- and q-mesh): 19 min on 60 vCPUs (Intel Xeon).", "Together these used 19 vCPU-hours."]}}